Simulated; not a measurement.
{"formula": "Y4Ru2Rh", "space_group": "R-3m", "property": "Bader charges", "method": {"name": "r²SCAN, with Bader's analysis of the density", "program": "our DFT code", "known_error": "In our tests on over 100 crystals, our DFT code's and VASP's mean charges of an element differed by 0.01 e in the median, and by about 0.3 e at most, in perchlorates, where our DFT code's match a calculation with all the electrons."}, "notes": ["Sites are numbered by element in the order of the structure's list, and are given only where an element's atoms differ by 0.05 e or more.", "A Bader charge is not an oxidation state: in a salt it's usually smaller, and in an alloy it also counts how the atoms share the space.", "Our own script averages the atoms' charges, and gives any maximum of the density on a bond between two like atoms of a non-metal or metalloid to those atoms.", "Electrons between the atoms, as in an electride, count as an atom's unless the density has a maximum there."], "structure": {"cell": {"a": 4.802, "c": 23.366}, "sites": [["Y", "6c", 0, 0, 0.1258], ["Y", "6c", 0, 0, 0.3768], ["Ru", "6c", 0, 0, 0.2518], ["Rh", "3a", 0, 0, 0]], "relaxed_in": "r²SCAN", "starting_structure": "a calculated one from the Alexandria database"}, "values": {"mean_charges_e": {"Y": 1.45, "Ru": -2.15, "Rh": -1.52}, "charges_of_unlike_sites_e": {"Y1": 1.42, "Y2": 1.49}, "mean_basin_volumes_Å3": {"Y": 16.6, "Ru": 32.4, "Rh": 24.3}}, "ground_state": {"method": "r²SCAN", "program": "our DFT code", "energy_above_hull_meV_per_atom": 73, "magnetic_order": "none"}, "run_times": {"this_property": ["Our DFT code, r²SCAN single point with Bader charges (7 atoms, 700 k-points): 15 s on 4 vCPUs (AMD EPYC)."]}}